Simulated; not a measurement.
{"material": "amorphous Ta₀.₇Ca₀.₃O₂.₀₅ on monolayer WS₂", "family": "amorphous insulators on monolayer channels", "design": {"channel": "WS2", "host": "Ta", "guest": "Ca", "share": 0.3, "nitrogen": 0}, "what": "one periodic stack of amorphous Ta₀.₇Ca₀.₃O₂.₀₅ and monolayer WS₂, with two interfaces", "formula": "Ca11Ta26W12H8O80S24", "method": "A stack is periodic, with one perfect trigonal prismatic sheet of 12 formula units between the two faces of a film of the insulator. The film was melted and quenched alone by the learned potential PET-MAD, with every mass set to 25 u, and four hydrogens on each face, which extra anions balance (two H₂O in an oxide). Restraints kept it within 21 Å, the anions apart, and each hydrogen on an anion near its face. That potential, with D3's dispersion, laid the sheet on the film and set the stack's height. Then r²SCAN+rVV10 relaxed its atoms for up to about eight steps at Γ, and r²SCAN at one other k-point lined up the sheet and the film's middle by the potentials at their atoms. The insulator's edges are medians over 6 cells of the glass alone, which PET-MAD quenched and r²SCAN relaxed. They are from PBE0 with 1/ε∞ of exact exchange, in one snapshot of PET-MAD's zero-point and 300 K vibrations. The sheet is cut from the 2H crystal, as r²SCAN+rVV10 relaxes that. Its edges are the free sheet's in HSE06, each moved as spin–orbit coupling moves r²SCAN's. The code is our DFT code, but for the crystal, the spin–orbit shifts and the glass's ε∞, which are VASP's.", "check_against_measurements": {"summary": "This method failed its check, against 20 barriers for holes by photoemission on MoS₂ and WS₂ of one or more layers. A change of insulator was 1.31 eV off (root mean square), where 0.5 was allowed and predicting no change gives 1.28. The values were 1.0 eV off, and the worst, one each of TiO₂ and ZnO, 2.5 eV. Three changes of channel on silica were 0.95 eV off, against 0.57. Six conduction edges by internal photoemission were from 0.4 eV too low to 1.4 eV too high. These figures are from before hydrogen was tethered to the anions in the melt. The channel's gap, which the barrier for electrons subtracts, is unchecked, as are the density, the permittivity and the bonds.", "properties": {}}, "caveats": ["The barriers rest on the dipoles of the film's faces, which the potential and the assumed amount of hydrogen set, and the standard errors leave that out. The potential feels no long-range field, and nothing keeps a film unpolarised. So a stack's barriers are for the film's middle, between faces whose own can differ by 2 eV. An insulator that is grown on a sheet may meet it quite differently, and its screening of the sheet's gap isn't included.", "A stack has a gap if r²SCAN gives it over 0.3 eV at its one k-point. The others are averaged in, and the mean is unsound if they are the majority.", "By our own rule, a cell is partly crystallised if its cations' strongest Bragg peak is over half a perfect crystal's. Glassy ones have 0.15 to 0.4 of it, and some lie between.", "The hybrid's gaps of these glasses can miss those of real films by about 2 eV either way. Silica's is 9.9 eV against a measured 8.9 (Afanas'ev and Stesmans, 2000).", "The quick quench leaves defects in some films, such as molecules of water, or silicon with under four anions."], "this_stack": {"electron_barrier_ev": 1.551, "hole_barrier_ev": 2.383, "r2scan_gap_at_one_k_point_ev": 2.403}, "mean_of_all_stacks": {"electron_barrier_ev": 1.362, "hole_barrier_ev": 2.572, "percent_with_a_gap": 100.0}, "partly_crystallised": false, "strongest_bragg_peak_of_the_cations": 0.283, "closest_pair_across_without_hydrogen": {"atoms": "S–O", "angstrom": 2.86}, "hydrogens_on_no_anion": 0, "quench_ps": 14.7, "structure_from_learned_potential": {"lattice_angstrom": [[10.97, 0.0, 0.0], [-5.485, 9.5, 0.0], [0.0, 0.0, 26.539]], "sites_fractional": [["W", 0.133, 0.6631, 0.0599], ["S", 0.8007, 0.3292, 0.9997], ["S", 0.7985, 0.3275, 0.117], ["W", 0.2998, 0.9958, 0.059], ["S", 0.9678, 0.6622, 0.0002], ["S", 0.9657, 0.6625, 0.1181], ["W", 0.1338, 0.1622, 0.0589], ["S", 0.8007, 0.8282, 0.9992], ["S", 0.7996, 0.8299, 0.1168], ["W", 0.3001, 0.4952, 0.0593], ["S", 0.9686, 0.1641, 0.9997], ["S", 0.9654, 0.1608, 0.1173], ["W", 0.4662, 0.8283, 0.0584], ["S", 0.1316, 0.4964, 0.0019], ["S", 0.133, 0.4952, 0.1182], ["W", 0.4665, 0.3287, 0.059], ["S", 0.1339, 0.9956, 0.9998], ["S", 0.133, 0.9955, 0.1178], ["W", 0.6343, 0.662, 0.0582], ["S", 0.3, 0.3294, 0.0001], ["S", 0.3004, 0.3293, 0.1181], ["W", 0.8006, 0.9954, 0.0574], ["S", 0.4659, 0.6609, 0.0001], ["S", 0.4691, 0.663, 0.1167], ["W", 0.6324, 0.1621, 0.0577], ["S", 0.299, 0.828, 0.0006], ["S", 0.3016, 0.8301, 0.1178], ["W", 0.7999, 0.4956, 0.0587], ["S", 0.465, 0.1625, 0.9999], ["S", 0.4678, 0.1625, 0.1175], ["W", 0.967, 0.829, 0.0587], ["S", 0.633, 0.4947, 0.9996], ["S", 0.6337, 0.4962, 0.1175], ["W", 0.9658, 0.328, 0.0592], ["S", 0.6315, 0.9941, 0.9987], ["S", 0.634, 0.9958, 0.1164], ["O", 0.4652, 0.4586, 0.4384], ["O", 0.3361, 0.6777, 0.2121], ["Ta", 0.4163, 0.307, 0.6645], ["O", 0.6714, 0.9536, 0.4236], ["O", 0.6581, 0.9558, 0.7031], ["Ca", 0.206, 0.3776, 0.3625], ["O", 0.3826, 0.6296, 0.8163], ["Ta", 0.6208, 0.9768, 0.4924], ["Ca", 0.8618, 0.0541, 0.3599], ["O", 0.792, 0.4888, 0.7565], ["O", 0.5959, 0.5557, 0.803], ["Ta", 0.894, 0.4007, 0.336], ["O", 0.0026, 0.323, 0.3146], ["O", 0.7715, 0.6365, 0.3558], ["Ta", 0.278, 0.9914, 0.7297], ["O", 0.5053, 0.5266, 0.2372], ["Ta", 0.3456, 0.5331, 0.248], ["O", 0.0224, 0.9513, 0.8709], ["O", 0.2919, 0.0483, 0.8707], ["O", 0.9766, 0.4294, 0.4922], ["O", 0.1757, 0.0677, 0.7537], ["O", 0.4469, 0.625, 0.718], ["O", 0.1402, 0.8164, 0.6989], ["O", 0.4949, 0.767, 0.5014], ["O", 0.2206, 0.8132, 0.59], ["O", 0.6497, 0.3752, 0.433], ["O", 0.2846, 0.1529, 0.4268], ["Ta", 0.0803, 0.1948, 0.7289], ["Ca", 0.0608, 0.6216, 0.762], ["O", 0.7293, 0.3321, 0.5262], ["O", 0.0166, 0.8573, 0.2968], ["O", 0.9629, 0.535, 0.684], ["O", 0.9695, 0.9023, 0.3975], ["O", 0.3984, 0.8896, 0.2766], ["O", 0.4496, 0.3859, 0.7287], ["Ta", 0.86, 0.8457, 0.6547], ["O", 0.7773, 0.8227, 0.8096], ["O", 0.6648, 0.7747, 0.6476], ["O", 0.9971, 0.5583, 0.5857], ["O", 0.9506, 0.7559, 0.6256], ["O", 0.9558, 0.7181, 0.8166], ["O", 0.9974, 0.2804, 0.6962], ["Ca", 0.624, 0.4801, 0.2962], ["O", 0.9036, 0.469, 0.407], ["O", 0.408, 0.8856, 0.3938], ["Ta", 0.0744, 0.0522, 0.4483], ["O", 0.921, 0.6448, 0.4773], ["O", 0.4533, 0.963, 0.5229], ["O", 0.2139, 0.2443, 0.6754], ["O", 0.2076, 0.7317, 0.4969], ["O", 0.5023, 0.1649, 0.3679], ["O", 0.2562, 0.4942, 0.9098], ["Ta", 0.4087, 0.4988, 0.7741], ["O", 0.1064, 0.5352, 0.828], ["Ta", 0.4983, 0.7837, 0.676], ["O", 0.7945, 0.3066, 0.6277], ["O", 0.9782, 0.2635, 0.58], ["O", 0.6258, 0.9895, 0.814], ["Ta", 0.7782, 0.3089, 0.4543], ["O", 0.1894, 0.549, 0.416], ["Ta", 0.8936, 0.3766, 0.5616], ["Ta", 0.774, 0.387, 0.6906], ["O", 0.7196, 0.2142, 0.7255], ["Ta", 0.5818, 0.0373, 0.7516], ["O", 0.1717, 0.7485, 0.8913], ["O", 0.2261, 0.8535, 0.7925], ["O", 0.2162, 0.3624, 0.7669], ["O", 0.6436, 0.0012, 0.3206], ["O", 0.0608, 0.1796, 0.4014], ["Ta", 0.597, 0.9815, 0.8861], ["Ta", 0.8896, 0.9859, 0.8422], ["O", 0.3401, 0.5782, 0.3135], ["O", 0.7147, 0.9976, 0.5563], ["O", 0.7872, 0.2245, 0.3865], ["O", 0.3741, 0.3439, 0.8378], ["O", 0.5917, 0.1221, 0.4547], ["O", 0.4682, 0.8257, 0.6115], ["Ta", 0.7833, 0.6509, 0.7801], ["O", 0.9235, 0.9817, 0.5961], ["O", 0.7447, 0.3646, 0.2974], ["O", 0.01, 0.6, 0.3234], ["O", 0.2438, 0.6423, 0.6623], ["Ta", 0.9181, 0.0824, 0.5357], ["Ca", 0.3298, 0.5264, 0.4782], ["O", 0.4558, 0.0993, 0.768], ["Ta", 0.2608, 0.6309, 0.8662], ["Ca", 0.0232, 0.7932, 0.5416], ["O", 0.1441, 0.9623, 0.4905], ["O", 0.6268, 0.3959, 0.6625], ["O", 0.8233, 0.1635, 0.4886], ["Ta", 0.1423, 0.868, 0.8516], ["O", 0.8195, 0.7308, 0.7172], ["O", 0.4222, 0.3612, 0.3425], ["O", 0.4171, 0.8845, 0.7177], ["Ca", 0.3231, 0.9672, 0.4548], ["Ta", 0.1107, 0.6925, 0.6428], ["O", 0.5591, 0.1179, 0.8952], ["O", 0.097, 0.1886, 0.5038], ["O", 0.9672, 0.1259, 0.7946], ["Ta", 0.4568, 0.2992, 0.4023], ["Ta", 0.9685, 0.7573, 0.3523], ["O", 0.9419, 0.0101, 0.6948], ["Ca", 0.2564, 0.7147, 0.3453], ["Ta", 0.0676, 0.6145, 0.4495], ["Ca", 0.201, 0.4165, 0.6238], ["O", 0.3631, 0.1071, 0.6716], ["Ta", 0.5799, 0.0425, 0.379], ["Ca", 0.7166, 0.6108, 0.4408], ["O", 0.791, 0.0189, 0.8945], ["O", 0.8877, 0.9411, 0.4885], ["O", 0.1812, 0.3538, 0.242], ["Ca", 0.822, 0.1176, 0.6468], ["Ta", 0.3527, 0.767, 0.5507], ["O", 0.4028, 0.407, 0.6131], ["O", 0.1187, 0.7637, 0.4002], ["O", 0.2762, 0.5721, 0.5564], ["O", 0.4376, 0.8089, 0.8938], ["H", 0.5002, 0.9334, 0.2886], ["H", 0.0966, 0.332, 0.2625], ["H", 0.3606, 0.7684, 0.2275], ["H", 0.3834, 0.968, 0.2714], ["H", 0.463, 0.36, 0.8509], ["H", 0.3901, 0.0768, 0.8791], ["H", 0.1904, 0.3949, 0.9101], ["H", 0.3156, 0.2423, 0.8346]]}, "structure_after_r2scan": {"lattice_angstrom": [[10.97, 0.0, 0.0], [-5.485, 9.5, 0.0], [0.0, 0.0, 26.539]], "sites_fractional": [["W", 0.1169, 0.655, 0.0602], ["S", 0.7848, 0.3215, 0.9997], ["S", 0.7819, 0.32, 0.1183], ["W", 0.2841, 0.9882, 0.0594], ["S", 0.9515, 0.6548, 0.0003], ["S", 0.9493, 0.6544, 0.1186], ["W", 0.1173, 0.1545, 0.0596], ["S", 0.7851, 0.8207, 0.9991], ["S", 0.7834, 0.8214, 0.1177], ["W", 0.2835, 0.4877, 0.0594], ["S", 0.9527, 0.1565, 0.0001], ["S", 0.9491, 0.1526, 0.1184], ["W", 0.4499, 0.8201, 0.0587], ["S", 0.1148, 0.488, 0.0017], ["S", 0.1167, 0.4873, 0.1191], ["W", 0.4507, 0.3213, 0.0591], ["S", 0.1177, 0.9881, 0.0002], ["S", 0.117, 0.9875, 0.1186], ["W", 0.6181, 0.6544, 0.0583], ["S", 0.2834, 0.321, 0.0004], ["S", 0.2846, 0.3214, 0.1185], ["W", 0.7846, 0.9875, 0.058], ["S", 0.4497, 0.653, 0.9998], ["S", 0.4532, 0.6547, 0.1173], ["W", 0.6166, 0.1549, 0.0582], ["S", 0.2828, 0.8207, 0.0007], ["S", 0.2854, 0.8223, 0.1186], ["W", 0.7839, 0.4875, 0.059], ["S", 0.4489, 0.1547, 0.9999], ["S", 0.4515, 0.1551, 0.1182], ["W", 0.9506, 0.8212, 0.0591], ["S", 0.6174, 0.4868, 0.9994], ["S", 0.6178, 0.4884, 0.118], ["W", 0.9495, 0.3205, 0.0598], ["S", 0.6161, 0.9867, 0.9986], ["S", 0.6176, 0.9878, 0.1169], ["O", 0.4682, 0.4546, 0.4391], ["O", 0.3306, 0.6755, 0.2125], ["Ta", 0.4203, 0.3102, 0.6642], ["O", 0.6808, 0.9534, 0.4228], ["O", 0.6646, 0.9633, 0.7035], ["Ca", 0.2066, 0.3725, 0.3618], ["O", 0.3907, 0.6342, 0.8181], ["Ta", 0.6284, 0.9763, 0.4918], ["Ca", 0.8606, 0.0275, 0.3586], ["O", 0.7986, 0.4946, 0.7562], ["O", 0.6028, 0.5595, 0.8039], ["Ta", 0.8962, 0.4, 0.335], ["O", 0.0129, 0.3348, 0.3129], ["O", 0.7695, 0.6285, 0.3573], ["Ta", 0.2853, 0.9976, 0.7312], ["O", 0.5085, 0.5304, 0.2365], ["Ta", 0.3466, 0.5323, 0.2467], ["O", 0.0245, 0.9548, 0.8706], ["O", 0.2966, 0.0529, 0.8715], ["O", 0.9812, 0.4309, 0.4918], ["O", 0.1813, 0.0721, 0.7552], ["O", 0.4534, 0.6344, 0.7198], ["O", 0.1488, 0.8238, 0.6987], ["O", 0.5022, 0.7671, 0.5021], ["O", 0.228, 0.8178, 0.5894], ["O", 0.6546, 0.3726, 0.4325], ["O", 0.288, 0.1522, 0.4261], ["Ta", 0.0853, 0.201, 0.7306], ["Ca", 0.0657, 0.6292, 0.761], ["O", 0.7338, 0.3297, 0.5257], ["O", 0.0026, 0.8598, 0.3], ["O", 0.967, 0.5428, 0.6829], ["O", 0.9608, 0.8887, 0.4018], ["O", 0.3994, 0.8899, 0.2775], ["O", 0.4572, 0.3979, 0.727], ["Ta", 0.8674, 0.8547, 0.6551], ["O", 0.7842, 0.8298, 0.8081], ["O", 0.6717, 0.7828, 0.648], ["O", 0.0012, 0.5672, 0.5846], ["O", 0.9607, 0.7689, 0.6251], ["O", 0.9611, 0.724, 0.816], ["O", 0.0032, 0.2864, 0.6971], ["Ca", 0.6278, 0.4799, 0.2939], ["O", 0.9102, 0.4691, 0.4065], ["O", 0.4169, 0.8814, 0.3935], ["Ta", 0.0777, 0.0499, 0.4485], ["O", 0.9249, 0.6431, 0.4767], ["O", 0.4601, 0.9627, 0.5215], ["O", 0.22, 0.2502, 0.6771], ["O", 0.2135, 0.7319, 0.4963], ["O", 0.5045, 0.1591, 0.3688], ["O", 0.252, 0.4932, 0.9093], ["Ta", 0.4163, 0.5051, 0.7751], ["O", 0.1146, 0.5433, 0.8264], ["Ta", 0.5051, 0.791, 0.6767], ["O", 0.8035, 0.3138, 0.6278], ["O", 0.9865, 0.2724, 0.5789], ["O", 0.6319, 0.9954, 0.8159], ["Ta", 0.7849, 0.309, 0.4534], ["O", 0.1926, 0.5472, 0.4159], ["Ta", 0.8992, 0.3836, 0.5614], ["Ta", 0.7797, 0.3917, 0.6911], ["O", 0.7268, 0.2198, 0.7259], ["Ta", 0.5896, 0.0433, 0.753], ["O", 0.1698, 0.75, 0.8914], ["O", 0.2325, 0.8591, 0.7933], ["O", 0.2242, 0.3683, 0.7678], ["O", 0.6519, 0.9992, 0.32], ["O", 0.0612, 0.1665, 0.3975], ["Ta", 0.6, 0.9859, 0.8883], ["Ta", 0.8918, 0.9909, 0.8428], ["O", 0.3391, 0.5722, 0.3126], ["O", 0.7211, 0.0064, 0.5562], ["O", 0.791, 0.2259, 0.3849], ["O", 0.3825, 0.3474, 0.8374], ["O", 0.6003, 0.1202, 0.4539], ["O", 0.4715, 0.8274, 0.6117], ["Ta", 0.7891, 0.6576, 0.7797], ["O", 0.929, 0.9955, 0.5981], ["O", 0.748, 0.3633, 0.2954], ["O", 0.0102, 0.6027, 0.3231], ["O", 0.2464, 0.6456, 0.6624], ["Ta", 0.9255, 0.09, 0.5357], ["Ca", 0.3331, 0.5239, 0.4788], ["O", 0.4634, 0.1059, 0.7687], ["Ta", 0.2644, 0.6351, 0.8667], ["Ca", 0.0282, 0.7928, 0.5406], ["O", 0.1508, 0.9608, 0.4892], ["O", 0.6309, 0.3963, 0.6626], ["O", 0.8321, 0.1639, 0.4865], ["Ta", 0.1457, 0.8727, 0.8519], ["O", 0.8258, 0.7356, 0.7165], ["O", 0.4287, 0.3598, 0.342], ["O", 0.4243, 0.891, 0.7186], ["Ca", 0.3298, 0.9668, 0.4528], ["Ta", 0.1164, 0.6993, 0.6425], ["O", 0.5648, 0.1241, 0.8971], ["O", 0.1032, 0.1912, 0.5015], ["O", 0.9746, 0.1347, 0.7964], ["Ta", 0.4615, 0.2977, 0.4018], ["Ta", 0.9655, 0.7518, 0.3532], ["O", 0.9485, 0.0161, 0.6966], ["Ca", 0.2604, 0.7126, 0.3451], ["Ta", 0.0732, 0.6156, 0.4487], ["Ca", 0.2069, 0.4213, 0.6248], ["O", 0.3671, 0.1109, 0.6724], ["Ta", 0.5874, 0.0403, 0.3781], ["Ca", 0.7187, 0.6078, 0.4422], ["O", 0.7914, 0.0175, 0.8961], ["O", 0.8941, 0.9421, 0.4915], ["O", 0.1865, 0.3506, 0.2383], ["Ca", 0.8279, 0.1236, 0.6466], ["Ta", 0.3579, 0.7687, 0.5504], ["O", 0.4063, 0.4066, 0.6118], ["O", 0.1245, 0.7652, 0.3995], ["O", 0.2814, 0.5735, 0.5566], ["O", 0.4372, 0.8147, 0.894], ["H", 0.5015, 0.9327, 0.2871], ["H", 0.1018, 0.3313, 0.2579], ["H", 0.3555, 0.7663, 0.2276], ["H", 0.3854, 0.9688, 0.2713], ["H", 0.4716, 0.3657, 0.8512], ["H", 0.3939, 0.0804, 0.8811], ["H", 0.1966, 0.3938, 0.9028], ["H", 0.3255, 0.2455, 0.8342]]}, "definitions": "The barrier for holes is the channel's valence edge less the insulator's, and that for electrons is the insulator's conduction edge less the channel's. By our own rule, the glass's valence edge passes over one filled level for every 20 anions, which in oxides usually puts it 0.2 to 0.7 eV under the highest, and with nitrogen can put it further. Its conduction edge passes over up to as many empty levels that are spread over fewer than ten atoms.", "run_times": ["r²SCAN and HSE06 on the channel in our DFT code, 2 runs (3 to 12 atoms): 22 to 28 s each on 16 vCPUs (AMD EPYC, Intel Xeon).", "melt, quench and vibrations of the glass with PET-MAD, 6 runs (104 atoms): 1,608 to 1,800 s each on 4 vCPUs (AMD EPYC).", "r²SCAN relaxation of the glass in our DFT code, 6 runs (104 atoms): 127 to 1,175 s each on 16 vCPUs (AMD EPYC, Intel Xeon).", "levels of the glass in our DFT code, once with HSE06 and twice with dielectric-dependent PBE0, 6 runs (104 atoms): 307 to 960 s each on 16 vCPUs (AMD EPYC, Intel Xeon).", "melt and quench of the film with PET-MAD, 16 runs (125 atoms): 1,939 to 2,838 s each on 4 vCPUs (AMD EPYC).", "relaxation of the sheet on the film with PET-MAD and D3, 16 runs (161 atoms): 454 to 661 s each on 4 vCPUs (AMD EPYC).", "r²SCAN+rVV10 relaxation of the stack in our DFT code, 16 runs (161 atoms): 71 to 257 s each on 16 vCPUs (AMD EPYC, Intel Xeon)."]}